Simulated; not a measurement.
{"formula": "Y2Pd3In5", "space_group": "Cmc2_1", "property": "orbital make-up of the electronic states", "method": {"name": "r²SCAN, with Löwdin's projections of the states", "program": "our DFT code", "known_error": "In our tests on 61 crystals, our DFT code and VASP agreed within 0.05 eV on a centre and 1 point on a share nine times in ten, but another choice of orbitals often changes a share by 10 to 60% of itself, and typically moves a centre by 0.1 eV, or by 0.3 for an early metal's d and 0.7 for a metal's p."}, "notes": ["Our DFT code projects the states on free atoms' orbitals, made orthogonal by Löwdin's method, and our own script averages over energy, so counts and shares are approximate.", "A shell's centre is the mean energy of the middle 80% of its filled states, over all its element's atoms, and its marks are the means around their 10% and 90% points. Its count includes its share of the bonds, so a formally empty shell has one too.", "Energies are from the Fermi level, and states are counted down to −12 eV, or −17 for Y 4d, In 5s and In 5p. A shell may have gaps between its marks, so its centre is a mean and needn't be a level. Weight in a distant band can pull a mark far out, and the centre too.", "Densities of states are of both spins, and are converged to about 5%, except beside narrow peaks and in dips. Those at the Fermi level are averaged over about 0.1 eV, so beside a steep edge they take in its tail.", "The rest of the states lies in shells that aren't named, such as most elements' outer s, or in no orbital, as between the atoms. Most metals' empty p shells aren't projected on, so their neighbours' counts and shares take in part of that weight.", "The d shell of Y is wide enough to take in part of the neighbours' states, so its weight in the filled states and at the Fermi level can be too high.", "These states are calculated without spin–orbit coupling, which would split In 5p."], "values": {"filled_shells": {"Y 4d": {"electrons_per_atom": 2.0, "centre_eV": -2.28, "lower_mark_eV": -6.0, "upper_mark_eV": -0.3}, "Pd 4d": {"electrons_per_atom": 9.3, "centre_eV": -3.33, "lower_mark_eV": -4.4, "upper_mark_eV": -2.2}, "In 5s": {"electrons_per_atom": 1.1, "centre_eV": -5.83, "lower_mark_eV": -8.2, "upper_mark_eV": -1.6}, "In 5p": {"electrons_per_atom": 2.1, "centre_eV": -2.87, "lower_mark_eV": -6.7, "upper_mark_eV": -0.5}}, "states_at_the_fermi_level_per_eV_per_atom": 0.44, "mean_states_per_eV_per_atom_in_ranges_from_the_fermi_level": {"−1.5 to 0 eV": 0.5, "−0.3 to 0 eV": 0.49, "0 to 0.3 eV": 0.44, "0 to 1.5 eV": 0.35}, "shares_at_the_fermi_level_percent": {"In 5p": 43, "Y 4d": 32, "Pd 4d": 12, "In 5s": 7, "the rest": 6}, "states_at_the_fermi_level_per_eV_per_atom_of_its_element": {"Y 4d": 0.71, "Pd 4d": 0.18, "In 5s": 0.059, "In 5p": 0.38}}, "structure": {"cell": {"a": 4.51, "b": 26.491, "c": 7.195}, "sites": [["Y", "4a", 0, 0.0214, 0], ["Y", "4a", 0, 0.3253, 0.0742], ["Pd", "4a", 0, 0.1084, 0.7564], ["Pd", "4a", 0, 0.2732, 0.5842], ["Pd", "4a", 0, 0.4538, 0.7803], ["In", "4a", 0, 0.0983, 0.3702], ["In", "4a", 0, 0.2063, 0.8748], ["In", "4a", 0, 0.2087, 0.2869], ["In", "4a", 0, 0.3763, 0.5191], ["In", "4a", 0, 0.4476, 0.1699]], "relaxed_in": "r²SCAN", "starting_structure": "a calculated one from the Alexandria database"}, "ground_state": {"method": "r²SCAN", "program": "our DFT code", "energy_above_hull_meV_per_atom": 15, "magnetic_order": "none"}, "notes_on_the_results": {"notes": ["Within 1.5 eV of the Fermi level the density of states, per eV and atom and averaged over about 0.1 eV, is highest (0.55) at −0.30 eV. Within 1.5 eV of the Fermi level it is lowest (0.27) at +1.25 eV."]}, "run_times": {"this_property": ["Our DFT code, r²SCAN single point with density of states (20 atoms, 320 k-points, 2,025-point k-mesh for the density of states): 10 min on 16 vCPUs (Intel Xeon)."]}}